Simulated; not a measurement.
{"material": "β-AlIn₀.₂₅Ga₀.₇₅O₃/β-Ga₂O₃ on β-Ga₂O₃(001)", "family": "junctions of β-Ga₂O₃'s alloys", "design": {"substrate": "beta-Ga2O3", "face": "001", "first": "beta-AlIn0.25Ga0.75O3", "second": "beta-Ga2O3"}, "junction": "β-AlIn₀.₂₅Ga₀.₇₅O₃/β-Ga₂O₃ on β-Ga₂O₃(001)", "structure": "β-gallia", "substrate": "β-Ga₂O₃", "face": "(001)", "method": {"program": "dft", "version": "0.2.0 for most permittivities and relaxations of superlattices", "settings": "PAW at 520 eV. Each layer is relaxed in r²SCAN as a strained bulk crystal. Its band edges are those of a dielectric-dependent hybrid, which is PBE0 with its share of exact exchange set once to the inverse of the layer's electronic permittivity in r²SCAN. r²SCAN adds the shifts from a finer k-mesh and from spin–orbit coupling. The potentials at the atoms of an r²SCAN superlattice line up the two layers, whose middles are held while the interfaces relax, and the barriers are the mean of its two interfaces'."}, "check_against_measurements": {"summary": "The barrier for electrons was compared with 10 measured junctions of β-(Al,Ga)₂O₃ on β-Ga₂O₃ (Bhuiyan et al., 2020, 2021 and 2023; Wakabayashi et al., 2018), each a valence offset from photoemission plus measured gaps, with up to 52% Al, which was rounded to eighths. Its mean error was 0.07 eV in a value and 0.12 eV in a change between two junctions, but nine of the ten come from one laboratory and are uncertain by 0.15 to 0.2 eV, and four are on (100), which isn't offered here since its calculated value depends by up to 0.2 eV on where the alloy's cell is cut. The barrier for holes, on which the type of alignment rests, failed its check, and the face's effect, alloys with In or more Al, other substrates and the gaps are unchecked.", "properties": {"barrier for electrons": {"bar": "met", "least_change_taken_as_resolved": "0.2 eV"}}, "failed": {"barrier for holes": "an error in a change of 0.133 eV, against a bar of 0.06 and 0.125 for predicting no change"}}, "warnings": "An alloy is one small ordered cell, the interfaces are undoped, and the atoms don't vibrate. Whether a layer could be grown, or would relax its strain, separate or take another structure, is untested.", "definitions": "The barrier for electrons is the second layer's conduction edge less the first's, and that for holes is the first's valence edge less the second's. Of the four methods, the last is the result, and the only one that the check against measurements speaks of. The substrate only sets the lattice in the plane. Strain is positive under tension, against a lattice that in an alloy is interpolated linearly between calculated ones.", "barriers_from_the_first_layer_into_the_second_eV": {"r²SCAN": {"electrons": -0.489, "holes": 0.083}, "HSE06": {"electrons": -0.42, "holes": 0.062}, "dielectric-dependent hybrid": {"electrons": -0.528, "holes": -0.137}, "that hybrid with spin–orbit coupling": {"electrons": -0.528, "holes": -0.138}}, "calculated_alignment": "straddling (type I)", "layers": [{"material": "β-AlIn₀.₂₅Ga₀.₇₅O₃", "is_an_ordered_model_of_an_alloy": true, "strains_along_the_cell_vectors_in_the_plane_percent": [0.34, 0.6], "principal_strains_in_the_plane_percent": [0.34, 0.6], "strain_along_the_growth_percent": 0.02, "mean_bonds_A": {"In–O": 2.133, "Al–O": 1.958, "Ga–O in tetrahedra": 1.843, "Al–O in tetrahedra": 1.798}, "electronic_permittivity_r2scan": 3.4, "share_of_exact_exchange": 0.294, "orbitals_of_the_edges_r2scan": {"valence": {"O 2p": 0.98, "Al 3p": 0.007}, "conduction": {"O 2s": 0.285, "O 2p": 0.09, "In 5s": 0.163, "Al 3s": 0.141, "Al 3p": 0.008, "Ga 4s": 0.298, "Ga 4p": 0.011}}, "gap_eV": {"r²SCAN": 3.428, "HSE06": 4.528, "dielectric-dependent hybrid": 5.705, "that hybrid with spin–orbit coupling": 5.706}, "structure_before_relaxing_A": {"symbols": ["O", "O", "O", "O", "O", "O", "O", "O", "O", "O", "O", "O", "In", "Al", "Al", "Al", "Ga", "Ga", "Al", "Ga"], "cell": [[12.254, 0.0, 0.0], [0.0, 3.039, 0.0], [-1.336968, 0.0, 5.59338]], "positions": [[1.874844, 0.0, 0.615272], [8.001844, 1.5195, 0.615272], [5.734383, 0.0, 1.437499], [11.861383, 1.5195, 1.437499], [9.549803, 0.0, 2.444307], [3.422803, 1.5195, 2.444307], [1.367229, 0.0, 3.149073], [7.494229, 1.5195, 3.149073], [5.182649, 0.0, 4.155881], [-0.944351, 1.5195, 4.155881], [9.042189, 0.0, 4.978108], [2.915189, 1.5195, 4.978108], [7.667832, 0.0, 1.756321], [1.540832, 1.5195, 1.756321], [3.2492, 0.0, 3.837059], [9.3762, 1.5195, 3.837059], [10.877062, 0.0, 1.146643], [4.750062, 1.5195, 1.146643], [0.039971, 0.0, 4.446737], [6.166971, 1.5195, 4.446737]]}, "structure_after_relaxing_A": {"symbols": ["O", "O", "O", "O", "O", "O", "O", "O", "O", "O", "O", "O", "In", "Al", "Al", "Al", "Ga", "Ga", "Al", "Ga"], "cell": [[12.254, 0.0, 0.0], [0.0, 3.039, 0.0], [-1.364949, 0.0, 5.610081]], "positions": [[1.808498, -0.0, 0.628786], [8.062343, 1.5195, 0.449334], [5.549561, -0.0, 1.362274], [11.947507, 1.5195, 1.499186], [9.696151, 0.0, 2.585628], [3.280902, 1.5195, 2.424053], [1.323047, 0.0, 3.18944], [7.573299, 1.5195, 3.324732], [5.024516, -0.0, 4.069079], [-0.863405, 1.5195, 4.240755], [9.226523, 0.0, 5.025425], [2.862748, 1.5195, 4.87673], [7.638249, 0.0, 1.789975], [1.497318, 1.5195, 1.775201], [3.146693, -0.0, 3.775803], [9.518249, 1.5195, 3.940424], [10.962778, 0.0, 1.209704], [4.560735, 1.5195, 1.061605], [0.041954, 0.0, 4.493204], [6.032838, 1.5195, 4.379474]]}}, {"material": "β-Ga₂O₃", "is_an_ordered_model_of_an_alloy": false, "strains_along_the_cell_vectors_in_the_plane_percent": [0.0, 0.0], "principal_strains_in_the_plane_percent": [0.0, 0.0], "strain_along_the_growth_percent": -0.01, "mean_bonds_A": {"Ga–O": 1.998, "Ga–O in tetrahedra": 1.844}, "electronic_permittivity_r2scan": 3.77, "share_of_exact_exchange": 0.265, "orbitals_of_the_edges_r2scan": {"valence": {"O 2p": 0.986, "Ga 4p": 0.005, "Ga 3d": 0.007}, "conduction": {"O 2s": 0.318, "O 2p": 0.009, "Ga 4s": 0.66, "Ga 4p": 0.012}}, "gap_eV": {"r²SCAN": 3.023, "HSE06": 4.17, "dielectric-dependent hybrid": 5.04, "that hybrid with spin–orbit coupling": 5.041}, "structure_before_relaxing_A": {"symbols": ["O", "O", "O", "O", "O", "O", "O", "O", "O", "O", "O", "O", "Ga", "Ga", "Ga", "Ga", "Ga", "Ga", "Ga", "Ga"], "cell": [[12.254, 0.0, 0.0], [0.0, 3.039, 0.0], [-1.386625, 0.0, 5.641077]], "positions": [[1.869381, 0.0, 0.620518], [7.996381, 1.5195, 0.620518], [5.721621, 0.0, 1.449757], [11.848621, 1.5195, 1.449757], [9.528103, 0.0, 2.465151], [3.401103, 1.5195, 2.465151], [1.339272, 0.0, 3.175926], [7.466272, 1.5195, 3.175926], [5.145753, 0.0, 4.19132], [-0.981247, 1.5195, 4.19132], [8.997993, 0.0, 5.020559], [2.870993, 1.5195, 5.020559], [7.65224, 0.0, 1.771298], [1.52524, 1.5195, 1.771298], [3.215135, 0.0, 3.869779], [9.342135, 1.5195, 3.869779], [10.866882, 0.0, 1.156421], [4.739882, 1.5195, 1.156421], [0.000493, 0.0, 4.484656], [6.127493, 1.5195, 4.484656]]}, "structure_after_relaxing_A": {"symbols": ["O", "O", "O", "O", "O", "O", "O", "O", "O", "O", "O", "O", "Ga", "Ga", "Ga", "Ga", "Ga", "Ga", "Ga", "Ga"], "cell": [[12.254, 0.0, 0.0], [0.0, 3.039, 0.0], [-1.386338, 0.0, 5.640738]], "positions": [[1.861229, -0.0, 0.615715], [7.988229, 1.5195, 0.615715], [5.726313, -0.0, 1.445238], [11.853313, 1.5195, 1.445238], [9.524832, -0.0, 2.462098], [3.397832, 1.5195, 2.462098], [1.34283, -0.0, 3.178639], [7.46983, 1.5195, 3.178639], [5.141349, -0.0, 4.1955], [-0.985651, 1.5195, 4.1955], [9.006433, -0.0, 5.025023], [2.879433, 1.5195, 5.025023], [7.636168, -0.0, 1.773907], [1.509168, 1.5195, 1.773907], [3.231494, -0.0, 3.866831], [9.358494, 1.5195, 3.866831], [10.86025, -0.0, 1.157464], [4.73325, 1.5195, 1.157464], [0.007411, -0.0, 4.483274], [6.134411, 1.5195, 4.483274]]}}], "superlattice": {"thicknesses_A": {"β-AlIn₀.₂₅Ga₀.₇₅O₃": 14.0, "β-Ga₂O₃": 14.1}, "atoms_held": [1, 4, 7, 10, 13, 16, 19, 21, 23, 25, 26, 28, 31, 34, 37, 39, 41, 44, 46, 48, 51, 53, 54, 56, 58, 60, 63, 66, 69, 72, 75, 78, 80, 82, 85, 88, 91, 93, 95, 98], "structure_before_relaxing_A": {"symbols": ["O", "O", "O", "O", "O", "O", "O", "O", "O", "O", "O", "O", "O", "O", "O", "O", "O", "O", "O", "O", "O", "O", "O", "O", "O", "O", "O", "O", "O", "O", "In", "In", "In", "Al", "Al", "Al", "Al", "Al", "Al", "Al", "Ga", "Ga", "Ga", "Ga", "Ga", "Ga", "Al", "Al", "Ga", "Ga", "O", "O", "O", "O", "O", "O", "O", "O", "O", "O", "O", "O", "O", "O", "O", "O", "O", "O", "O", "O", "O", "O", "O", "O", "O", "O", "O", "O", "O", "O", "Ga", "Ga", "Ga", "Ga", "Ga", "Ga", "Ga", "Ga", "Ga", "Ga", "Ga", "Ga", "Ga", "Ga", "Ga", "Ga", "Ga", "Ga", "Ga", "Ga"], "cell": [[12.254, 0.0, 0.0], [0.0, 3.039, 0.0], [5.375782, 0.0, 28.127048]], "positions": [[1.808498, 0.0, 0.628786], [12.697549, 0.0, 6.238867], [11.3326, 0.0, 11.848948], [8.062343, 1.5195, 0.449334], [6.697394, 1.5195, 6.059415], [5.332445, 1.5195, 11.669496], [5.549561, 0.0, 1.362274], [4.184612, 0.0, 6.972355], [2.819663, 0.0, 12.582436], [11.947507, 1.5195, 1.499186], [10.582558, 1.5195, 7.109267], [9.217609, 1.5195, 12.719348], [9.696151, 0.0, 2.585628], [8.331202, 0.0, 8.195709], [6.966253, 0.0, 13.80579], [3.280902, 1.5195, 2.424053], [1.915953, 1.5195, 8.034134], [12.805004, 1.5195, 13.644215], [1.323047, 0.0, 3.18944], [12.212098, 0.0, 8.799521], [7.573299, 1.5195, 3.324732], [6.20835, 1.5195, 8.934813], [5.024516, 0.0, 4.069079], [3.659567, 0.0, 9.67916], [11.390595, 1.5195, 4.240755], [10.025646, 1.5195, 9.850836], [9.226523, 0.0, 5.025425], [7.861574, 0.0, 10.635506], [2.862748, 1.5195, 4.87673], [13.751799, 1.5195, 10.486811], [7.638249, 0.0, 1.789975], [6.2733, 0.0, 7.400056], [4.908351, 0.0, 13.010137], [1.497318, 1.5195, 1.775201], [12.386369, 1.5195, 7.385282], [11.02142, 1.5195, 12.995363], [3.146693, 0.0, 3.775803], [14.035744, 0.0, 9.385884], [9.518249, 1.5195, 3.940424], [8.1533, 1.5195, 9.550505], [10.962778, 0.0, 1.209704], [9.597829, 0.0, 6.819785], [8.23288, 0.0, 12.429866], [4.560735, 1.5195, 1.061605], [3.195786, 1.5195, 6.671686], [14.084837, 1.5195, 12.281767], [12.295954, 0.0, 4.493204], [10.931005, 0.0, 10.103285], [6.032838, 1.5195, 4.379474], [4.667889, 1.5195, 9.989555], [10.009688, 0.0, 17.461287], [8.62335, 0.0, 23.102025], [3.882688, 1.5195, 17.461287], [14.75035, 1.5195, 23.102025], [13.874772, 0.0, 18.29081], [12.488434, 0.0, 23.931548], [7.747772, 1.5195, 18.29081], [6.361434, 1.5195, 23.931548], [5.419291, 0.0, 19.30767], [16.286953, 0.0, 24.948408], [11.546291, 1.5195, 19.30767], [10.159953, 1.5195, 24.948408], [10.877627, 0.0, 14.383473], [9.491289, 0.0, 20.024211], [8.104951, 0.0, 25.664949], [4.750627, 1.5195, 14.383473], [15.618289, 1.5195, 20.024211], [14.231951, 1.5195, 25.664949], [14.676146, 0.0, 15.400334], [13.289808, 0.0, 21.041072], [11.90347, 0.0, 26.68181], [8.549146, 1.5195, 15.400334], [7.162808, 1.5195, 21.041072], [5.77647, 1.5195, 26.68181], [6.28723, 0.0, 16.229857], [4.900892, 0.0, 21.870595], [15.768554, 0.0, 27.511333], [12.41423, 1.5195, 16.229857], [11.027892, 1.5195, 21.870595], [9.641554, 1.5195, 27.511333], [15.784627, 0.0, 18.619479], [14.398289, 0.0, 24.260217], [9.657627, 1.5195, 18.619479], [8.271289, 1.5195, 24.260217], [12.766291, 0.0, 15.071665], [11.379953, 0.0, 20.712403], [9.993615, 0.0, 26.353141], [6.639291, 1.5195, 15.071665], [5.252953, 1.5195, 20.712403], [16.120615, 1.5195, 26.353141], [6.754709, 0.0, 18.003036], [5.368371, 0.0, 23.643774], [12.881709, 1.5195, 18.003036], [11.495371, 1.5195, 23.643774], [9.542208, 0.0, 15.688108], [8.15587, 0.0, 21.328846], [6.769532, 0.0, 26.969584], [3.415208, 1.5195, 15.688108], [14.28287, 1.5195, 21.328846], [12.896532, 1.5195, 26.969584]]}, "structure_after_relaxing_A": {"symbols": ["O", "O", "O", "O", "O", "O", "O", "O", "O", "O", "O", "O", "O", "O", "O", "O", "O", "O", "O", "O", "O", "O", "O", "O", "O", "O", "O", "O", "O", "O", "In", "In", "In", "Al", "Al", "Al", "Al", "Al", "Al", "Al", "Ga", "Ga", "Ga", "Ga", "Ga", "Ga", "Al", "Al", "Ga", "Ga", "O", "O", "O", "O", "O", "O", "O", "O", "O", "O", "O", "O", "O", "O", "O", "O", "O", "O", "O", "O", "O", "O", "O", "O", "O", "O", "O", "O", "O", "O", "Ga", "Ga", "Ga", "Ga", "Ga", "Ga", "Ga", "Ga", "Ga", "Ga", "Ga", "Ga", "Ga", "Ga", "Ga", "Ga", "Ga", "Ga", "Ga", "Ga"], "cell": [[12.254, 0.0, 0.0], [0.0, 3.039, 0.0], [5.375782, 0.0, 28.127048]], "positions": [[1.826309, 0.0, 0.699244], [12.697549, 0.0, 6.238867], [11.348224, 0.0, 11.825225], [8.128668, 1.5195, 0.446623], [6.697394, 1.5195, 6.059415], [5.313079, 1.5195, 11.662377], [5.561324, 0.0, 1.38472], [4.184612, 0.0, 6.972355], [2.796901, 0.0, 12.5752], [11.940582, 1.5195, 1.462323], [10.582558, 1.5195, 7.109267], [9.222519, 1.5195, 12.716039], [9.703994, 0.0, 2.590227], [8.331202, 0.0, 8.195709], [6.920453, 0.0, 13.73659], [3.283596, 1.5195, 2.453525], [1.915953, 1.5195, 8.034134], [12.818318, 1.5195, 13.626118], [1.31805, 0.0, 3.198127], [12.212098, 0.0, 8.799521], [7.572059, 1.5195, 3.316506], [6.20835, 1.5195, 8.934813], [5.02405, 0.0, 4.079126], [3.659567, 0.0, 9.67916], [11.394487, 1.5195, 4.234339], [10.025646, 1.5195, 9.850836], [9.226523, 0.0, 5.025425], [7.863053, 0.0, 10.628017], [2.862748, 1.5195, 4.87673], [13.749981, 1.5195, 10.475971], [7.654071, 0.0, 1.774332], [6.2733, 0.0, 7.400056], [4.862451, 0.0, 12.991405], [1.486851, 1.5195, 1.814399], [12.386369, 1.5195, 7.385282], [11.037513, 1.5195, 12.96455], [3.153329, 0.0, 3.787663], [14.035744, 0.0, 9.385884], [9.517682, 1.5195, 3.938155], [8.1533, 1.5195, 9.550505], [10.943164, 0.0, 1.189559], [9.597829, 0.0, 6.819785], [8.234962, 0.0, 12.418941], [4.569238, 1.5195, 1.105031], [3.195786, 1.5195, 6.671686], [14.082207, 1.5195, 12.267211], [12.295954, 0.0, 4.493204], [10.93066, 0.0, 10.090172], [6.032838, 1.5195, 4.379474], [4.665403, 1.5195, 9.981963], [10.036447, 0.0, 17.473602], [8.62335, 0.0, 23.102025], [3.863681, 1.5195, 17.471043], [14.75035, 1.5195, 23.102025], [13.874772, 0.0, 18.29081], [12.492503, 0.0, 23.942856], [7.747772, 1.5195, 18.29081], [6.354873, 1.5195, 23.916843], [5.419291, 0.0, 19.30767], [16.300673, 0.0, 24.961041], [11.546291, 1.5195, 19.30767], [10.14909, 1.5195, 24.931061], [10.861116, 0.0, 14.337173], [9.491289, 0.0, 20.024211], [8.080284, 0.0, 25.648874], [4.759177, 1.5195, 14.522697], [15.618289, 1.5195, 20.024211], [14.253947, 1.5195, 25.646139], [14.633577, 0.0, 15.36785], [13.289808, 0.0, 21.041072], [11.856777, 0.0, 26.663359], [8.591761, 1.5195, 15.458145], [7.162808, 1.5195, 21.041072], [5.817178, 1.5195, 26.697286], [6.317559, 0.0, 16.261796], [4.900892, 0.0, 21.870595], [15.84786, 0.0, 27.539908], [12.401286, 1.5195, 16.21774], [11.027892, 1.5195, 21.870595], [9.544107, 1.5195, 27.45514], [15.784627, 0.0, 18.619479], [14.419124, 0.0, 24.256775], [9.657627, 1.5195, 18.619479], [8.250215, 1.5195, 24.254622], [12.71763, 0.0, 15.042584], [11.379953, 0.0, 20.712403], [9.95557, 0.0, 26.313493], [6.699196, 1.5195, 15.133075], [5.252953, 1.5195, 20.712403], [16.155786, 1.5195, 26.3785], [6.764838, 0.0, 18.025732], [5.368371, 0.0, 23.643774], [12.873039, 1.5195, 17.997217], [11.495371, 1.5195, 23.643774], [9.584816, 0.0, 15.693782], [8.15587, 0.0, 21.328846], [6.798688, 0.0, 27.024761], [3.351023, 1.5195, 15.723933], [14.28287, 1.5195, 21.328846], [12.870243, 1.5195, 26.875047]]}}, "run_times": ["r²SCAN relaxation of a strained layer in the DFT code (20 atoms): 57 s on 16 vCPUs (Intel Xeon).", "r²SCAN bands and permittivity of a strained layer in the DFT code (20 atoms): 188 s on 16 vCPUs (AMD EPYC).", "r²SCAN, HSE06, dielectric-dependent hybrid and spin–orbit levels of a strained layer in the DFT code (20 atoms): 96 s on 16 vCPUs (AMD EPYC).", "r²SCAN relaxation of a strained layer in the DFT code (20 atoms): 25 s on 16 vCPUs (AMD EPYC).", "r²SCAN bands and permittivity of a strained layer in the DFT code (20 atoms): 334 s on 16 vCPUs (AMD EPYC).", "r²SCAN, HSE06, dielectric-dependent hybrid and spin–orbit levels of a strained layer in the DFT code (20 atoms): 135 s on 16 vCPUs (Intel Xeon).", "r²SCAN relaxation of the superlattice (100 atoms): 90 s on 16 vCPUs (Intel Xeon)."]}